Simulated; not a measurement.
{"series": "A molecule breaks one of a surface atom's bonds (the etchant: HF; the proton's relay: HF; the atom's end groups: (NH₂); the atom's bonds to the solid: 3; the kind of bond: an end group's)", "what_changes": "the surface and its site", "about": "These values are gathered from the members' own records, and the series may have further members that aren't given here. A pair of members is compared in the methods that have both. The methods disagree on it if two put it in opposite orders, each by more than any stated margin, and it's otherwise too close to tell if one is within that margin. Signs are counted likewise. A percentage is null where the mean size is within the margin. Agreement between methods doesn't show that they're right.", "quantities": [{"quantity": "the barrier from the lowest earlier minimum on the surface to the saddle, in eV", "methods_and_checks": [{"for": ["amorphous Si₃N₄ with 4.3 NH₂ and 4.3 NH per nm²; site 1; (*N)₃Si(NH₂); bond to NH₂"], "about": "Plane-wave PAW DFT on slabs in the DFT code, with no zero-point terms. A learned potential proposed the structures, r²SCAN+rVV10 converged them, and any other method is a single point on those. Where 17 saddles from the same search were set against experiments, mostly for small molecules on silicon and metals, r²SCAN+rVV10's energy from the gas was off by 0.38 eV on average (70% of their mean size), and too low in 16. Against seven measured activation energies of eliminations from silanes, halodisilanes and germanes in the gas, r²SCAN+rVV10 with zero-point terms was off by 0.18 eV on average (8%), and missed our mark on the changes between like reactions (0.28 eV off, or about 100% of their mean size). On those molecules ωB97M-V (7%) and CCSD(T) (5%) met our marks. The highest step of one atom's removal didn't predict the measured activation energies of eight whole etches of Si and SiO₂, and missed our mark. Three of those, all by halogens or their atoms, had a stage for which no path to a stable product was found, and the other five were off by 0.8 eV on average (about 80%). RPBE has no dispersion term, so can put a state that dispersion binds, as it does a large adsorbed molecule, far too high. The methods' agreement is therefore also counted without it."}, {"for": ["β-Si₃N₄(0001) with 6.0 NH₂ and 6.0 NH per nm²; site 1; (*N)₂(*NH)Si(NH₂); bond to NH₂"], "about": "Plane-wave PAW DFT on slabs in the DFT code, with no zero-point terms. A learned potential proposed the structures, r²SCAN+rVV10 converged them, and any other method is a single point on those. Where 17 saddles from the same search were set against experiments, mostly for small molecules on silicon and metals, r²SCAN+rVV10's energy from the gas was off by 0.38 eV on average (70% of their mean size), and too low in 16. Against seven measured activation energies of eliminations from silanes, halodisilanes and germanes in the gas, r²SCAN+rVV10 with zero-point terms was off by 0.18 eV on average (8%), and missed our mark on the changes between like reactions (0.28 eV off, or about 100% of their mean size). On those molecules ωB97M-V (7%) and CCSD(T) (5%) met our marks. The highest step of one atom's removal didn't predict the measured activation energies of eight whole etches of Si and SiO₂, and missed our mark. Three of those, all by halogens or their atoms, had a stage for which no path to a stable product was found, and the other five were off by 0.8 eV on average (about 80%). RPBE has no dispersion term, so can put a state that dispersion binds, as it does a large adsorbed molecule, far too high. The methods' agreement is therefore also counted without it. A value “on a cluster” is a hybrid's on the slab, corrected to the named method on a cluster that is cut from it, and so isn't independent of that hybrid's."}], "members": [{"member": "amorphous Si₃N₄ with 4.3 NH₂ and 4.3 NH per nm²; site 1; (*N)₃Si(NH₂); bond to NH₂", "note": "Its own record lists a doubt. Its path starts with one bond already parted, for which no saddle was located. In its adsorbed complex a proton is shared or has passed to a base.", "r²SCAN+rVV10": 0.78, "HSE06-D3(BJ)": 0.81, "rev-vdW-DF2": 0.75, "RPBE": 0.85, "ωB97M-V": 0.71}, {"member": "β-Si₃N₄(0001) with 6.0 NH₂ and 6.0 NH per nm²; site 1; (*N)₂(*NH)Si(NH₂); bond to NH₂", "note": "Its own record lists a doubt. Its path starts with one bond already parted, for which no saddle was located. In its adsorbed state a proton is shared or has passed to a base.", "r²SCAN+rVV10": 1.15, "CCSD(T) on a cluster": 1.15, "HSE06-D3(BJ)": 1.21, "rev-vdW-DF2": 1.17, "RPBE": 1.33, "ωB97M-V": 1.12}], "agreement": {"margin": 0.03, "all methods but RPBE and CCSD(T) on a cluster": {"on_each_member's_sign": {"agree": 2, "disagree": 0}, "on_each_pair's_order": {"agree": 1, "disagree": 0}}, "all methods": {"on_each_member's_sign": {"agree": 2, "disagree": 0}, "on_each_pair's_order": {"agree": 1, "disagree": 0}}, "HSE06-D3(BJ) against r²SCAN+rVV10": {"on_each_member's_sign": {"agree": 2, "disagree": 0}, "on_each_pair's_order": {"agree": 1, "disagree": 0}, "mean_difference": 0.045, "mean_absolute_difference_as_percent_of_the_mean_size": 4.7, "mean_absolute_difference_in_changes_between_members_as_percent_of_their_mean_size": 8.1}, "rev-vdW-DF2 against r²SCAN+rVV10": {"on_each_member's_sign": {"agree": 2, "disagree": 0}, "on_each_pair's_order": {"agree": 1, "disagree": 0}, "mean_difference": -0.005, "mean_absolute_difference_as_percent_of_the_mean_size": 2.6, "mean_absolute_difference_in_changes_between_members_as_percent_of_their_mean_size": 13.5}, "ωB97M-V against r²SCAN+rVV10": {"on_each_member's_sign": {"agree": 2, "disagree": 0}, "on_each_pair's_order": {"agree": 1, "disagree": 0}, "mean_difference": -0.05, "mean_absolute_difference_as_percent_of_the_mean_size": 5.2, "mean_absolute_difference_in_changes_between_members_as_percent_of_their_mean_size": 10.8}, "RPBE against r²SCAN+rVV10": {"on_each_member's_sign": {"agree": 2, "disagree": 0}, "on_each_pair's_order": {"agree": 1, "disagree": 0}, "mean_difference": 0.125, "mean_absolute_difference_as_percent_of_the_mean_size": 13.0, "mean_absolute_difference_in_changes_between_members_as_percent_of_their_mean_size": 29.7}}}, {"quantity": "the largest rise on the whole way from the reactants to the products, any desorption included, in eV", "methods_and_checks": [{"for": ["amorphous Si₃N₄ with 4.3 NH₂ and 4.3 NH per nm²; site 1; (*N)₃Si(NH₂); bond to NH₂"], "about": "Plane-wave PAW DFT on slabs in the DFT code, with no zero-point terms. A learned potential proposed the structures, r²SCAN+rVV10 converged them, and any other method is a single point on those. Where 17 saddles from the same search were set against experiments, mostly for small molecules on silicon and metals, r²SCAN+rVV10's energy from the gas was off by 0.38 eV on average (70% of their mean size), and too low in 16. Against seven measured activation energies of eliminations from silanes, halodisilanes and germanes in the gas, r²SCAN+rVV10 with zero-point terms was off by 0.18 eV on average (8%), and missed our mark on the changes between like reactions (0.28 eV off, or about 100% of their mean size). On those molecules ωB97M-V (7%) and CCSD(T) (5%) met our marks. The highest step of one atom's removal didn't predict the measured activation energies of eight whole etches of Si and SiO₂, and missed our mark. Three of those, all by halogens or their atoms, had a stage for which no path to a stable product was found, and the other five were off by 0.8 eV on average (about 80%). RPBE has no dispersion term, so can put a state that dispersion binds, as it does a large adsorbed molecule, far too high. The methods' agreement is therefore also counted without it."}, {"for": ["β-Si₃N₄(0001) with 6.0 NH₂ and 6.0 NH per nm²; site 1; (*N)₂(*NH)Si(NH₂); bond to NH₂"], "about": "Plane-wave PAW DFT on slabs in the DFT code, with no zero-point terms. A learned potential proposed the structures, r²SCAN+rVV10 converged them, and any other method is a single point on those. Where 17 saddles from the same search were set against experiments, mostly for small molecules on silicon and metals, r²SCAN+rVV10's energy from the gas was off by 0.38 eV on average (70% of their mean size), and too low in 16. Against seven measured activation energies of eliminations from silanes, halodisilanes and germanes in the gas, r²SCAN+rVV10 with zero-point terms was off by 0.18 eV on average (8%), and missed our mark on the changes between like reactions (0.28 eV off, or about 100% of their mean size). On those molecules ωB97M-V (7%) and CCSD(T) (5%) met our marks. The highest step of one atom's removal didn't predict the measured activation energies of eight whole etches of Si and SiO₂, and missed our mark. Three of those, all by halogens or their atoms, had a stage for which no path to a stable product was found, and the other five were off by 0.8 eV on average (about 80%). RPBE has no dispersion term, so can put a state that dispersion binds, as it does a large adsorbed molecule, far too high. The methods' agreement is therefore also counted without it. A value “on a cluster” is a hybrid's on the slab, corrected to the named method on a cluster that is cut from it, and so isn't independent of that hybrid's."}], "members": [{"member": "amorphous Si₃N₄ with 4.3 NH₂ and 4.3 NH per nm²; site 1; (*N)₃Si(NH₂); bond to NH₂", "note": "Its own record lists a doubt. Its path starts with one bond already parted, for which no saddle was located. In its adsorbed complex a proton is shared or has passed to a base. It includes the relay's own desorption.", "r²SCAN+rVV10": 0.95, "HSE06-D3(BJ)": 0.94, "rev-vdW-DF2": 0.88, "RPBE": 0.85, "ωB97M-V": 0.91}, {"member": "β-Si₃N₄(0001) with 6.0 NH₂ and 6.0 NH per nm²; site 1; (*N)₂(*NH)Si(NH₂); bond to NH₂", "note": "Its own record lists a doubt. Its path starts with one bond already parted, for which no saddle was located. In its adsorbed state a proton is shared or has passed to a base.", "r²SCAN+rVV10": 1.15, "CCSD(T) on a cluster": 1.15, "HSE06-D3(BJ)": 1.21, "rev-vdW-DF2": 1.17, "RPBE": 1.33, "ωB97M-V": 1.12}], "agreement": {"margin": 0.03, "all methods but RPBE and CCSD(T) on a cluster": {"on_each_member's_sign": {"agree": 2, "disagree": 0}, "on_each_pair's_order": {"agree": 1, "disagree": 0}}, "all methods": {"on_each_member's_sign": {"agree": 2, "disagree": 0}, "on_each_pair's_order": {"agree": 1, "disagree": 0}}, "HSE06-D3(BJ) against r²SCAN+rVV10": {"on_each_member's_sign": {"agree": 2, "disagree": 0}, "on_each_pair's_order": {"agree": 1, "disagree": 0}, "mean_difference": 0.025, "mean_absolute_difference_as_percent_of_the_mean_size": 3.3, "mean_absolute_difference_in_changes_between_members_as_percent_of_their_mean_size": 35.0}, "rev-vdW-DF2 against r²SCAN+rVV10": {"on_each_member's_sign": {"agree": 2, "disagree": 0}, "on_each_pair's_order": {"agree": 1, "disagree": 0}, "mean_difference": -0.025, "mean_absolute_difference_as_percent_of_the_mean_size": 4.3, "mean_absolute_difference_in_changes_between_members_as_percent_of_their_mean_size": 45.0}, "ωB97M-V against r²SCAN+rVV10": {"on_each_member's_sign": {"agree": 2, "disagree": 0}, "on_each_pair's_order": {"agree": 1, "disagree": 0}, "mean_difference": -0.035, "mean_absolute_difference_as_percent_of_the_mean_size": 3.3, "mean_absolute_difference_in_changes_between_members_as_percent_of_their_mean_size": 5.0}, "RPBE against r²SCAN+rVV10": {"on_each_member's_sign": {"agree": 2, "disagree": 0}, "on_each_pair's_order": {"agree": 1, "disagree": 0}, "mean_difference": 0.04, "mean_absolute_difference_as_percent_of_the_mean_size": 13.3, "mean_absolute_difference_in_changes_between_members_as_percent_of_their_mean_size": 140.0}}}, {"quantity": "the saddle's energy from the gas, in eV", "methods_and_checks": [{"for": ["amorphous Si₃N₄ with 4.3 NH₂ and 4.3 NH per nm²; site 1; (*N)₃Si(NH₂); bond to NH₂"], "about": "Plane-wave PAW DFT on slabs in the DFT code, with no zero-point terms. A learned potential proposed the structures, r²SCAN+rVV10 converged them, and any other method is a single point on those. Where 17 saddles from the same search were set against experiments, mostly for small molecules on silicon and metals, r²SCAN+rVV10's energy from the gas was off by 0.38 eV on average (70% of their mean size), and too low in 16. Against seven measured activation energies of eliminations from silanes, halodisilanes and germanes in the gas, r²SCAN+rVV10 with zero-point terms was off by 0.18 eV on average (8%), and missed our mark on the changes between like reactions (0.28 eV off, or about 100% of their mean size). On those molecules ωB97M-V (7%) and CCSD(T) (5%) met our marks. The highest step of one atom's removal didn't predict the measured activation energies of eight whole etches of Si and SiO₂, and missed our mark. Three of those, all by halogens or their atoms, had a stage for which no path to a stable product was found, and the other five were off by 0.8 eV on average (about 80%). RPBE has no dispersion term, so can put a state that dispersion binds, as it does a large adsorbed molecule, far too high. The methods' agreement is therefore also counted without it."}, {"for": ["β-Si₃N₄(0001) with 6.0 NH₂ and 6.0 NH per nm²; site 1; (*N)₂(*NH)Si(NH₂); bond to NH₂"], "about": "Plane-wave PAW DFT on slabs in the DFT code, with no zero-point terms. A learned potential proposed the structures, r²SCAN+rVV10 converged them, and any other method is a single point on those. Where 17 saddles from the same search were set against experiments, mostly for small molecules on silicon and metals, r²SCAN+rVV10's energy from the gas was off by 0.38 eV on average (70% of their mean size), and too low in 16. Against seven measured activation energies of eliminations from silanes, halodisilanes and germanes in the gas, r²SCAN+rVV10 with zero-point terms was off by 0.18 eV on average (8%), and missed our mark on the changes between like reactions (0.28 eV off, or about 100% of their mean size). On those molecules ωB97M-V (7%) and CCSD(T) (5%) met our marks. The highest step of one atom's removal didn't predict the measured activation energies of eight whole etches of Si and SiO₂, and missed our mark. Three of those, all by halogens or their atoms, had a stage for which no path to a stable product was found, and the other five were off by 0.8 eV on average (about 80%). RPBE has no dispersion term, so can put a state that dispersion binds, as it does a large adsorbed molecule, far too high. The methods' agreement is therefore also counted without it. A value “on a cluster” is a hybrid's on the slab, corrected to the named method on a cluster that is cut from it, and so isn't independent of that hybrid's."}], "members": [{"member": "amorphous Si₃N₄ with 4.3 NH₂ and 4.3 NH per nm²; site 1; (*N)₃Si(NH₂); bond to NH₂", "note": "Its own record lists a doubt. Its path starts with one bond already parted, for which no saddle was located. In its adsorbed complex a proton is shared or has passed to a base.", "r²SCAN+rVV10": -1.12, "HSE06-D3(BJ)": -0.95, "rev-vdW-DF2": -1.05, "RPBE": -0.3, "ωB97M-V": -0.91}, {"member": "β-Si₃N₄(0001) with 6.0 NH₂ and 6.0 NH per nm²; site 1; (*N)₂(*NH)Si(NH₂); bond to NH₂", "note": "Its own record lists a doubt. Its path starts with one bond already parted, for which no saddle was located. In its adsorbed state a proton is shared or has passed to a base.", "r²SCAN+rVV10": -0.52, "CCSD(T) on a cluster": -0.15, "HSE06-D3(BJ)": -0.32, "rev-vdW-DF2": -0.4, "RPBE": 0.34, "ωB97M-V": -0.3}], "agreement": {"margin": 0.03, "all methods but RPBE and CCSD(T) on a cluster": {"on_each_member's_sign": {"agree": 2, "disagree": 0}, "on_each_pair's_order": {"agree": 1, "disagree": 0}}, "all methods": {"on_each_member's_sign": {"agree": 1, "disagree": 1}, "on_each_pair's_order": {"agree": 1, "disagree": 0}}, "HSE06-D3(BJ) against r²SCAN+rVV10": {"on_each_member's_sign": {"agree": 2, "disagree": 0}, "on_each_pair's_order": {"agree": 1, "disagree": 0}, "mean_difference": 0.185, "mean_absolute_difference_as_percent_of_the_mean_size": 22.6, "mean_absolute_difference_in_changes_between_members_as_percent_of_their_mean_size": 5.0}, "rev-vdW-DF2 against r²SCAN+rVV10": {"on_each_member's_sign": {"agree": 2, "disagree": 0}, "on_each_pair's_order": {"agree": 1, "disagree": 0}, "mean_difference": 0.095, "mean_absolute_difference_as_percent_of_the_mean_size": 11.6, "mean_absolute_difference_in_changes_between_members_as_percent_of_their_mean_size": 8.3}, "ωB97M-V against r²SCAN+rVV10": {"on_each_member's_sign": {"agree": 2, "disagree": 0}, "on_each_pair's_order": {"agree": 1, "disagree": 0}, "mean_difference": 0.215, "mean_absolute_difference_as_percent_of_the_mean_size": 26.2, "mean_absolute_difference_in_changes_between_members_as_percent_of_their_mean_size": 1.7}, "RPBE against r²SCAN+rVV10": {"on_each_member's_sign": {"agree": 1, "disagree": 1}, "on_each_pair's_order": {"agree": 1, "disagree": 0}, "mean_difference": 0.84, "mean_absolute_difference_as_percent_of_the_mean_size": 102.4, "mean_absolute_difference_in_changes_between_members_as_percent_of_their_mean_size": 6.7}}}, {"quantity": "the adsorption energy, in eV", "methods_and_checks": [{"for": ["amorphous Si₃N₄ with 4.3 NH₂ and 4.3 NH per nm²; site 1; (*N)₃Si(NH₂); bond to NH₂"], "about": "Plane-wave PAW DFT on slabs in the DFT code, with no zero-point terms. A learned potential proposed the structures, r²SCAN+rVV10 converged them, and any other method is a single point on those. Where 17 saddles from the same search were set against experiments, mostly for small molecules on silicon and metals, r²SCAN+rVV10's energy from the gas was off by 0.38 eV on average (70% of their mean size), and too low in 16. Against seven measured activation energies of eliminations from silanes, halodisilanes and germanes in the gas, r²SCAN+rVV10 with zero-point terms was off by 0.18 eV on average (8%), and missed our mark on the changes between like reactions (0.28 eV off, or about 100% of their mean size). On those molecules ωB97M-V (7%) and CCSD(T) (5%) met our marks. The highest step of one atom's removal didn't predict the measured activation energies of eight whole etches of Si and SiO₂, and missed our mark. Three of those, all by halogens or their atoms, had a stage for which no path to a stable product was found, and the other five were off by 0.8 eV on average (about 80%). RPBE has no dispersion term, so can put a state that dispersion binds, as it does a large adsorbed molecule, far too high. The methods' agreement is therefore also counted without it."}, {"for": ["β-Si₃N₄(0001) with 6.0 NH₂ and 6.0 NH per nm²; site 1; (*N)₂(*NH)Si(NH₂); bond to NH₂"], "about": "Plane-wave PAW DFT on slabs in the DFT code, with no zero-point terms. A learned potential proposed the structures, r²SCAN+rVV10 converged them, and any other method is a single point on those. Where 17 saddles from the same search were set against experiments, mostly for small molecules on silicon and metals, r²SCAN+rVV10's energy from the gas was off by 0.38 eV on average (70% of their mean size), and too low in 16. Against seven measured activation energies of eliminations from silanes, halodisilanes and germanes in the gas, r²SCAN+rVV10 with zero-point terms was off by 0.18 eV on average (8%), and missed our mark on the changes between like reactions (0.28 eV off, or about 100% of their mean size). On those molecules ωB97M-V (7%) and CCSD(T) (5%) met our marks. The highest step of one atom's removal didn't predict the measured activation energies of eight whole etches of Si and SiO₂, and missed our mark. Three of those, all by halogens or their atoms, had a stage for which no path to a stable product was found, and the other five were off by 0.8 eV on average (about 80%). RPBE has no dispersion term, so can put a state that dispersion binds, as it does a large adsorbed molecule, far too high. The methods' agreement is therefore also counted without it. A value “on a cluster” is a hybrid's on the slab, corrected to the named method on a cluster that is cut from it, and so isn't independent of that hybrid's."}], "members": [{"member": "amorphous Si₃N₄ with 4.3 NH₂ and 4.3 NH per nm²; site 1; (*N)₃Si(NH₂); bond to NH₂", "note": "Its own record lists a doubt. Its path starts with one bond already parted, for which no saddle was located. In its adsorbed complex a proton is shared or has passed to a base.", "r²SCAN+rVV10": -1.9, "HSE06-D3(BJ)": -1.75, "rev-vdW-DF2": -1.8, "RPBE": -1.14, "ωB97M-V": -1.63}, {"member": "β-Si₃N₄(0001) with 6.0 NH₂ and 6.0 NH per nm²; site 1; (*N)₂(*NH)Si(NH₂); bond to NH₂", "note": "Its own record lists a doubt. Its path starts with one bond already parted, for which no saddle was located. In its adsorbed state a proton is shared or has passed to a base.", "r²SCAN+rVV10": -1.68, "CCSD(T) on a cluster": -1.3, "HSE06-D3(BJ)": -1.53, "rev-vdW-DF2": -1.58, "RPBE": -0.99, "ωB97M-V": -1.42}], "agreement": {"margin": 0.03, "all methods but RPBE and CCSD(T) on a cluster": {"on_each_member's_sign": {"agree": 2, "disagree": 0}, "on_each_pair's_order": {"agree": 1, "disagree": 0}}, "all methods": {"on_each_member's_sign": {"agree": 2, "disagree": 0}, "on_each_pair's_order": {"agree": 1, "disagree": 0}}, "HSE06-D3(BJ) against r²SCAN+rVV10": {"on_each_member's_sign": {"agree": 2, "disagree": 0}, "on_each_pair's_order": {"agree": 1, "disagree": 0}, "mean_difference": 0.15, "mean_absolute_difference_as_percent_of_the_mean_size": 8.4, "mean_absolute_difference_in_changes_between_members_as_percent_of_their_mean_size": 0.0}, "rev-vdW-DF2 against r²SCAN+rVV10": {"on_each_member's_sign": {"agree": 2, "disagree": 0}, "on_each_pair's_order": {"agree": 1, "disagree": 0}, "mean_difference": 0.1, "mean_absolute_difference_as_percent_of_the_mean_size": 5.6, "mean_absolute_difference_in_changes_between_members_as_percent_of_their_mean_size": 0.0}, "ωB97M-V against r²SCAN+rVV10": {"on_each_member's_sign": {"agree": 2, "disagree": 0}, "on_each_pair's_order": {"agree": 1, "disagree": 0}, "mean_difference": 0.265, "mean_absolute_difference_as_percent_of_the_mean_size": 14.8, "mean_absolute_difference_in_changes_between_members_as_percent_of_their_mean_size": 4.5}, "RPBE against r²SCAN+rVV10": {"on_each_member's_sign": {"agree": 2, "disagree": 0}, "on_each_pair's_order": {"agree": 1, "disagree": 0}, "mean_difference": 0.725, "mean_absolute_difference_as_percent_of_the_mean_size": 40.5, "mean_absolute_difference_in_changes_between_members_as_percent_of_their_mean_size": 31.8}}}, {"quantity": "the reaction energy, in eV", "methods_and_checks": [{"for": ["amorphous Si₃N₄ with 4.3 NH₂ and 4.3 NH per nm²; site 1; (*N)₃Si(NH₂); bond to NH₂"], "about": "Plane-wave PAW DFT on slabs in the DFT code, with no zero-point terms. A learned potential proposed the structures, r²SCAN+rVV10 converged them, and any other method is a single point on those. Where 17 saddles from the same search were set against experiments, mostly for small molecules on silicon and metals, r²SCAN+rVV10's energy from the gas was off by 0.38 eV on average (70% of their mean size), and too low in 16. Against seven measured activation energies of eliminations from silanes, halodisilanes and germanes in the gas, r²SCAN+rVV10 with zero-point terms was off by 0.18 eV on average (8%), and missed our mark on the changes between like reactions (0.28 eV off, or about 100% of their mean size). On those molecules ωB97M-V (7%) and CCSD(T) (5%) met our marks. The highest step of one atom's removal didn't predict the measured activation energies of eight whole etches of Si and SiO₂, and missed our mark. Three of those, all by halogens or their atoms, had a stage for which no path to a stable product was found, and the other five were off by 0.8 eV on average (about 80%). RPBE has no dispersion term, so can put a state that dispersion binds, as it does a large adsorbed molecule, far too high. The methods' agreement is therefore also counted without it."}, {"for": ["β-Si₃N₄(0001) with 6.0 NH₂ and 6.0 NH per nm²; site 1; (*N)₂(*NH)Si(NH₂); bond to NH₂"], "about": "Plane-wave PAW DFT on slabs in the DFT code, with no zero-point terms. A learned potential proposed the structures, r²SCAN+rVV10 converged them, and any other method is a single point on those. Where 17 saddles from the same search were set against experiments, mostly for small molecules on silicon and metals, r²SCAN+rVV10's energy from the gas was off by 0.38 eV on average (70% of their mean size), and too low in 16. Against seven measured activation energies of eliminations from silanes, halodisilanes and germanes in the gas, r²SCAN+rVV10 with zero-point terms was off by 0.18 eV on average (8%), and missed our mark on the changes between like reactions (0.28 eV off, or about 100% of their mean size). On those molecules ωB97M-V (7%) and CCSD(T) (5%) met our marks. The highest step of one atom's removal didn't predict the measured activation energies of eight whole etches of Si and SiO₂, and missed our mark. Three of those, all by halogens or their atoms, had a stage for which no path to a stable product was found, and the other five were off by 0.8 eV on average (about 80%). RPBE has no dispersion term, so can put a state that dispersion binds, as it does a large adsorbed molecule, far too high. The methods' agreement is therefore also counted without it. A value “on a cluster” is a hybrid's on the slab, corrected to the named method on a cluster that is cut from it, and so isn't independent of that hybrid's."}], "members": [{"member": "amorphous Si₃N₄ with 4.3 NH₂ and 4.3 NH per nm²; site 1; (*N)₃Si(NH₂); bond to NH₂", "note": "Its own record lists a doubt. In its adsorbed complex a proton is shared or has passed to a base.", "r²SCAN+rVV10": -1.09, "HSE06-D3(BJ)": -0.97, "rev-vdW-DF2": -1.02, "RPBE": -1.16, "ωB97M-V": -1.03}, {"member": "β-Si₃N₄(0001) with 6.0 NH₂ and 6.0 NH per nm²; site 1; (*N)₂(*NH)Si(NH₂); bond to NH₂", "note": "Its own record lists a doubt. In its adsorbed state a proton is shared or has passed to a base.", "r²SCAN+rVV10": -1.04, "CCSD(T) on a cluster": -0.99, "HSE06-D3(BJ)": -0.89, "rev-vdW-DF2": -0.94, "RPBE": -1.14, "ωB97M-V": -0.99}], "agreement": {"margin": 0.03, "all methods but RPBE and CCSD(T) on a cluster": {"on_each_member's_sign": {"agree": 2, "disagree": 0}, "on_each_pair's_order": {"agree": 1, "disagree": 0}}, "all methods": {"on_each_member's_sign": {"agree": 2, "disagree": 0}, "on_each_pair's_order": {"agree": 0, "disagree": 0, "too_close_to_tell": 1}}, "HSE06-D3(BJ) against r²SCAN+rVV10": {"on_each_member's_sign": {"agree": 2, "disagree": 0}, "on_each_pair's_order": {"agree": 1, "disagree": 0}, "mean_difference": 0.135, "mean_absolute_difference_as_percent_of_the_mean_size": 12.7, "mean_absolute_difference_in_changes_between_members_as_percent_of_their_mean_size": 60.0}, "rev-vdW-DF2 against r²SCAN+rVV10": {"on_each_member's_sign": {"agree": 2, "disagree": 0}, "on_each_pair's_order": {"agree": 1, "disagree": 0}, "mean_difference": 0.085, "mean_absolute_difference_as_percent_of_the_mean_size": 8.0, "mean_absolute_difference_in_changes_between_members_as_percent_of_their_mean_size": 60.0}, "ωB97M-V against r²SCAN+rVV10": {"on_each_member's_sign": {"agree": 2, "disagree": 0}, "on_each_pair's_order": {"agree": 1, "disagree": 0}, "mean_difference": 0.055, "mean_absolute_difference_as_percent_of_the_mean_size": 5.2, "mean_absolute_difference_in_changes_between_members_as_percent_of_their_mean_size": 20.0}, "RPBE against r²SCAN+rVV10": {"on_each_member's_sign": {"agree": 2, "disagree": 0}, "on_each_pair's_order": {"agree": 0, "disagree": 0, "too_close_to_tell": 1}, "mean_difference": -0.085, "mean_absolute_difference_as_percent_of_the_mean_size": 8.0, "mean_absolute_difference_in_changes_between_members_as_percent_of_their_mean_size": 60.0}}}]}